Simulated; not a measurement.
{"formula": "Pr(HF)(BF4)2F", "space_group": "P2_1/m", "property": "infrared spectrum", "method": {"name": "r²SCAN, from the harmonic vibrations at Γ and the Born charges", "program": "our DFT code", "known_error": "In our tests of r²SCAN on 200 measured infrared and Raman lines of 41 crystals, half of the frequencies were within 1.6% and nine in ten within 7%, soft ones worst, but no intensity was compared with a measurement; none of those tests used our PAW files with 4f in the core."}, "notes": ["By symmetry, the optical modes are 24Ag + 15Bg, seen in Raman spectra alone; and 17Au + 25Bu, seen in infrared spectra alone.", "Only a few kinds of bond are examined in naming a mode's motion, so it may also stretch others.", "The lines are at their harmonic, transverse frequencies. Stability away from Γ wasn't calculated. Intensities are areas, averaged over directions and for a mole of the formula as it's written. A relative one has the largest as 100, and is null where symmetry forbids the line. Brackets give the direction of the field that is absorbed. Only the main shares of the kinetic energy are given.", "The remaining notes are on the crystal's structure and ground state.", "Pr is calculated as trivalent, with its 4f electrons held in the core, so their moment and levels are left out. Its PAW file is pslibrary's, regenerated with an added f projector that was set by agreement with VASP.", "Pr's filled 4f level can really lie above the anions' bands, and narrow the gap greatly.", "The gap in r²SCAN is usually too narrow, unless a real 4f level lies inside it."], "caution": "Some of these results are doubtful; see the notes after them.", "values": {"infrared_active_lines": 42, "strongest_line_cm-1": 3288, "its_intensity_km_per_mol": 2331, "total_intensity_km_per_mol": 8620, "highest_polar_longitudinal_frequency_cm-1": 3342, "lines": [{"frequency_cm-1": 32, "symmetry": "Au (∥ b)", "relative_intensity": 0, "raman_active": false, "kinetic_energy": "F 100%", "motion": "turns BF₄ groups"}, {"frequency_cm-1": 40, "symmetry": "Bg", "relative_intensity": null, "raman_active": true, "kinetic_energy": "F 98%", "motion": "turns BF₄ groups"}, {"frequency_cm-1": 62, "symmetry": "Ag", "relative_intensity": null, "raman_active": true, "kinetic_energy": "F 96%", "motion": "turns BF₄ groups"}, {"frequency_cm-1": 66, "symmetry": "Au (∥ b)", "relative_intensity": 0, "raman_active": false, "kinetic_energy": "F 99%"}, {"frequency_cm-1": 69, "symmetry": "Bg", "relative_intensity": null, "raman_active": true, "kinetic_energy": "F 96%", "motion": "turns BF₄ groups"}, {"frequency_cm-1": 80, "symmetry": "Bg", "relative_intensity": null, "raman_active": true, "kinetic_energy": "F 98%", "motion": "turns BF₄ groups"}, {"frequency_cm-1": 80, "symmetry": "Au (∥ b)", "relative_intensity": 0, "raman_active": false, "kinetic_energy": "F 97%", "motion": "turns BF₄ groups"}, {"frequency_cm-1": 89, "symmetry": "Ag", "relative_intensity": null, "raman_active": true, "kinetic_energy": "F 66%, Pr 26%", "motion": "shifts BF₄ groups"}, {"frequency_cm-1": 90, "symmetry": "Bu (⊥ b)", "relative_intensity": 0, "raman_active": false, "kinetic_energy": "F 90%", "motion": "shifts BF₄ groups"}, {"frequency_cm-1": 93, "symmetry": "Au (∥ b)", "relative_intensity": 0, "raman_active": false, "kinetic_energy": "F 93%"}, {"frequency_cm-1": 107, "symmetry": "Bg", "relative_intensity": null, "raman_active": true, "kinetic_energy": "F 86%"}, {"frequency_cm-1": 109, "symmetry": "Ag", "relative_intensity": null, "raman_active": true, "kinetic_energy": "F 75%, Pr 22%"}, {"frequency_cm-1": 111, "symmetry": "Au (∥ b)", "relative_intensity": 0, "raman_active": false, "kinetic_energy": "F 91%"}, {"frequency_cm-1": 117, "symmetry": "Bu (⊥ b)", "relative_intensity": 1, "raman_active": false, "kinetic_energy": "F 72%, Pr 24%"}, {"frequency_cm-1": 123, "symmetry": "Bg", "relative_intensity": null, "raman_active": true, "kinetic_energy": "F 96%"}, {"frequency_cm-1": 128, "symmetry": "Bu (⊥ b)", "relative_intensity": 2, "raman_active": false, "kinetic_energy": "F 79%, Pr 17%"}, {"frequency_cm-1": 136, "symmetry": "Ag", "relative_intensity": null, "raman_active": true, "kinetic_energy": "F 77%", "motion": "shifts BF₄ groups"}, {"frequency_cm-1": 139, "symmetry": "Au (∥ b)", "relative_intensity": 2, "raman_active": false, "kinetic_energy": "F 85%"}, {"frequency_cm-1": 140, "symmetry": "Ag", "relative_intensity": null, "raman_active": true, "kinetic_energy": "F 79%", "motion": "shifts BF₄ groups"}, {"frequency_cm-1": 141, "symmetry": "Bu (⊥ b)", "relative_intensity": 0, "raman_active": false, "kinetic_energy": "F 84%"}, {"frequency_cm-1": 147, "symmetry": "Bu (⊥ b)", "relative_intensity": 0, "raman_active": false, "kinetic_energy": "F 88%"}, {"frequency_cm-1": 150, "symmetry": "Bg", "relative_intensity": null, "raman_active": true, "kinetic_energy": "F 79%, Pr 16%"}, {"frequency_cm-1": 152, "symmetry": "Au (∥ b)", "relative_intensity": 2, "raman_active": false, "kinetic_energy": "F 85%"}, {"frequency_cm-1": 159, "symmetry": "Ag", "relative_intensity": null, "raman_active": true, "kinetic_energy": "F 76%, Pr 16%", "motion": "shifts BF₄ groups"}, {"frequency_cm-1": 161, "symmetry": "Bg", "relative_intensity": null, "raman_active": true, "kinetic_energy": "F 83%", "motion": "turns BF₄ groups"}, {"frequency_cm-1": 167, "symmetry": "Bu (⊥ b)", "relative_intensity": 5, "raman_active": false, "kinetic_energy": "F 68%, Pr 27%"}, {"frequency_cm-1": 168, "symmetry": "Au (∥ b)", "relative_intensity": 2, "raman_active": false, "kinetic_energy": "F 84%"}, {"frequency_cm-1": 171, "symmetry": "Ag", "relative_intensity": null, "raman_active": true, "kinetic_energy": "F 93%"}, {"frequency_cm-1": 177, "symmetry": "Au (∥ b)", "relative_intensity": 0, "raman_active": false, "kinetic_energy": "F 95%"}, {"frequency_cm-1": 179, "symmetry": "Bu (⊥ b)", "relative_intensity": 5, "raman_active": false, "kinetic_energy": "F 81%, Pr 17%"}, {"frequency_cm-1": 180, "symmetry": "Ag", "relative_intensity": null, "raman_active": true, "kinetic_energy": "F 72%, Pr 22%"}, {"frequency_cm-1": 185, "symmetry": "Bu (⊥ b)", "relative_intensity": 0, "raman_active": false, "kinetic_energy": "F 94%"}, {"frequency_cm-1": 191, "symmetry": "Bg", "relative_intensity": null, "raman_active": true, "kinetic_energy": "Pr 56%, F 42%"}, {"frequency_cm-1": 195, "symmetry": "Bu (⊥ b)", "relative_intensity": 0, "raman_active": false, "kinetic_energy": "F 96%"}, {"frequency_cm-1": 200, "symmetry": "Ag", "relative_intensity": null, "raman_active": true, "kinetic_energy": "Pr 77%, F 21%"}, {"frequency_cm-1": 313, "symmetry": "Bu (⊥ b)", "relative_intensity": 0, "raman_active": false, "kinetic_energy": "F 95%", "motion": "stretches Pr–F"}, {"frequency_cm-1": 315, "symmetry": "Ag", "relative_intensity": null, "raman_active": true, "kinetic_energy": "F 93%", "motion": "shifts HF groups"}, {"frequency_cm-1": 335, "symmetry": "Au (∥ b)", "relative_intensity": 0, "raman_active": false, "kinetic_energy": "F 100%", "motion": "bends BF₄ groups"}, {"frequency_cm-1": 346, "symmetry": "Bg", "relative_intensity": null, "raman_active": true, "kinetic_energy": "F 99%", "motion": "bends BF₄ groups"}, {"frequency_cm-1": 348, "symmetry": "Bu (⊥ b)", "relative_intensity": 0, "raman_active": false, "kinetic_energy": "F 100%", "motion": "bends BF₄ groups"}, {"frequency_cm-1": 350, "symmetry": "Ag", "relative_intensity": null, "raman_active": true, "kinetic_energy": "F 99%", "motion": "bends BF₄ groups"}, {"frequency_cm-1": 352, "symmetry": "Au (∥ b)", "relative_intensity": 0, "raman_active": false, "kinetic_energy": "F 100%", "motion": "bends BF₄ groups"}, {"frequency_cm-1": 375, "symmetry": "Bu (⊥ b)", "relative_intensity": 0, "raman_active": false, "kinetic_energy": "F 96%", "motion": "bends BF₄ groups"}, {"frequency_cm-1": 375, "symmetry": "Ag", "relative_intensity": null, "raman_active": true, "kinetic_energy": "F 97%", "motion": "bends BF₄ groups"}, {"frequency_cm-1": 376, "symmetry": "Bg", "relative_intensity": null, "raman_active": true, "kinetic_energy": "F 100%", "motion": "bends BF₄ groups"}, {"frequency_cm-1": 419, "symmetry": "Au (∥ b)", "relative_intensity": 9, "raman_active": false, "kinetic_energy": "F 96%", "motion": "stretches Pr–F"}, {"frequency_cm-1": 490, "symmetry": "Bu (⊥ b)", "relative_intensity": 12, "raman_active": false, "kinetic_energy": "F 95%", "motion": "stretches Pr–F"}, {"frequency_cm-1": 510, "symmetry": "Bu (⊥ b)", "relative_intensity": 0, "raman_active": false, "kinetic_energy": "F 90%", "motion": "bends BF₄ groups"}, {"frequency_cm-1": 516, "symmetry": "Ag", "relative_intensity": null, "raman_active": true, "kinetic_energy": "F 91%", "motion": "bends BF₄ groups"}, {"frequency_cm-1": 516, "symmetry": "Bu (⊥ b)", "relative_intensity": 0, "raman_active": false, "kinetic_energy": "F 90%", "motion": "bends BF₄ groups"}, {"frequency_cm-1": 518, "symmetry": "Ag", "relative_intensity": null, "raman_active": true, "kinetic_energy": "F 91%", "motion": "bends BF₄ groups"}, {"frequency_cm-1": 524, "symmetry": "Bg", "relative_intensity": null, "raman_active": true, "kinetic_energy": "F 92%", "motion": "bends BF₄ groups"}, {"frequency_cm-1": 524, "symmetry": "Ag", "relative_intensity": null, "raman_active": true, "kinetic_energy": "F 93%", "motion": "bends BF₄ groups"}, {"frequency_cm-1": 530, "symmetry": "Bg", "relative_intensity": null, "raman_active": true, "kinetic_energy": "F 91%", "motion": "bends BF₄ groups"}, {"frequency_cm-1": 530, "symmetry": "Au (∥ b)", "relative_intensity": 0, "raman_active": false, "kinetic_energy": "F 90%", "motion": "bends BF₄ groups"}, {"frequency_cm-1": 535, "symmetry": "Ag", "relative_intensity": null, "raman_active": true, "kinetic_energy": "F 91%", "motion": "bends BF₄ groups"}, {"frequency_cm-1": 536, "symmetry": "Au (∥ b)", "relative_intensity": 0, "raman_active": false, "kinetic_energy": "F 92%", "motion": "bends BF₄ groups"}, {"frequency_cm-1": 537, "symmetry": "Bu (⊥ b)", "relative_intensity": 2, "raman_active": false, "kinetic_energy": "F 92%", "motion": "bends BF₄ groups"}, {"frequency_cm-1": 545, "symmetry": "Bu (⊥ b)", "relative_intensity": 1, "raman_active": false, "kinetic_energy": "F 89%", "motion": "bends BF₄ groups"}, {"frequency_cm-1": 671, "symmetry": "Au (∥ b)", "relative_intensity": 12, "raman_active": false, "kinetic_energy": "H 97%", "motion": "turns HF groups"}, {"frequency_cm-1": 703, "symmetry": "Bg", "relative_intensity": null, "raman_active": true, "kinetic_energy": "H 95%", "motion": "turns HF groups"}, {"frequency_cm-1": 776, "symmetry": "Bu (⊥ b)", "relative_intensity": 2, "raman_active": false, "kinetic_energy": "F 97%", "motion": "stretches B–F symmetrically"}, {"frequency_cm-1": 780, "symmetry": "Ag", "relative_intensity": null, "raman_active": true, "kinetic_energy": "F 98%", "motion": "stretches B–F symmetrically"}, {"frequency_cm-1": 794, "symmetry": "Bu (⊥ b)", "relative_intensity": 2, "raman_active": false, "kinetic_energy": "F 94%", "motion": "stretches B–F symmetrically"}, {"frequency_cm-1": 801, "symmetry": "Ag", "relative_intensity": null, "raman_active": true, "kinetic_energy": "F 88%", "motion": "stretches B–F symmetrically"}, {"frequency_cm-1": 821, "symmetry": "Ag", "relative_intensity": null, "raman_active": true, "kinetic_energy": "H 80%, F 18%", "motion": "turns HF groups"}, {"frequency_cm-1": 841, "symmetry": "Bu (⊥ b)", "relative_intensity": 11, "raman_active": false, "kinetic_energy": "H 86%", "motion": "turns HF groups"}, {"frequency_cm-1": 941, "symmetry": "Au (∥ b)", "relative_intensity": 27, "raman_active": false, "kinetic_energy": "B 83%, F 17%", "motion": "stretches B–F antisymmetrically"}, {"frequency_cm-1": 964, "symmetry": "Ag", "relative_intensity": null, "raman_active": true, "kinetic_energy": "B 82%, F 18%", "motion": "stretches B–F antisymmetrically"}, {"frequency_cm-1": 968, "symmetry": "Bg", "relative_intensity": null, "raman_active": true, "kinetic_energy": "B 83%, F 17%", "motion": "stretches B–F antisymmetrically"}, {"frequency_cm-1": 1005, "symmetry": "Bu (⊥ b)", "relative_intensity": 42, "raman_active": false, "kinetic_energy": "B 81%, F 18%", "motion": "stretches B–F antisymmetrically"}, {"frequency_cm-1": 1012, "symmetry": "Au (∥ b)", "relative_intensity": 41, "raman_active": false, "kinetic_energy": "B 80%, F 19%", "motion": "stretches B–F antisymmetrically"}, {"frequency_cm-1": 1031, "symmetry": "Bg", "relative_intensity": null, "raman_active": true, "kinetic_energy": "B 81%, F 19%", "motion": "stretches B–F antisymmetrically"}, {"frequency_cm-1": 1033, "symmetry": "Ag", "relative_intensity": null, "raman_active": true, "kinetic_energy": "B 79%, F 18%", "motion": "stretches B–F antisymmetrically"}, {"frequency_cm-1": 1045, "symmetry": "Bu (⊥ b)", "relative_intensity": 29, "raman_active": false, "kinetic_energy": "B 79%, F 20%", "motion": "stretches B–F antisymmetrically"}, {"frequency_cm-1": 1091, "symmetry": "Ag", "relative_intensity": null, "raman_active": true, "kinetic_energy": "B 80%, F 20%", "motion": "stretches B–F antisymmetrically"}, {"frequency_cm-1": 1097, "symmetry": "Bu (⊥ b)", "relative_intensity": 35, "raman_active": false, "kinetic_energy": "B 78%, F 21%", "motion": "stretches B–F antisymmetrically"}, {"frequency_cm-1": 1176, "symmetry": "Bu (⊥ b)", "relative_intensity": 21, "raman_active": false, "kinetic_energy": "B 76%, F 23%", "motion": "stretches B–F antisymmetrically"}, {"frequency_cm-1": 1205, "symmetry": "Ag", "relative_intensity": null, "raman_active": true, "kinetic_energy": "B 77%, F 23%", "motion": "stretches B–F antisymmetrically"}, {"frequency_cm-1": 3281, "symmetry": "Ag", "relative_intensity": null, "raman_active": true, "kinetic_energy": "H 94%", "motion": "stretches H–F"}, {"frequency_cm-1": 3288, "symmetry": "Bu (⊥ b)", "relative_intensity": 100, "raman_active": false, "kinetic_energy": "H 95%", "motion": "stretches H–F"}]}, "structure": {"cell": {"a": 7.192, "b": 5.928, "c": 8.756, "beta": 112.88}, "sites": [["Pr", "2e", 0.2357, 0.25, 0.1582], ["B", "2e", 0.4219, 0.25, 0.8107], ["B", "2e", 0.739, 0.25, 0.5493], ["H", "2e", 0.9453, 0.25, 0.3636], ["F", "2a", 0, 0, 0], ["F", "2e", 0.2809, 0.25, 0.8868], ["F", "2e", 0.33, 0.25, 0.6428], ["F", "2e", 0.5757, 0.25, 0.3959], ["F", "2e", 0.9192, 0.25, 0.525], ["F", "2e", 0.9522, 0.25, 0.2561], ["F", "4f", 0.2695, 0.5575, 0.3605], ["F", "4f", 0.4527, 0.5573, 0.1322]], "relaxed_in": "r²SCAN", "starting_structure": "a calculated one from the Materials Project"}, "ground_state": {"method": "r²SCAN", "program": "our DFT code", "energy_above_hull_meV_per_atom": 0, "magnetic_order_without_4f_moments": "none"}, "notes_on_the_results": {"notes": ["The Born charges, as means over directions and each element's atoms, are 3.96 for Pr, 2.54 for B, 0.80 for H and −0.98 for F. A line's dipole needn't follow from the mean Born charges, since their principal values run from 0.43 to 1.55 for H and from −2.57 to −0.46 for F.", "A proton lies in a short hydrogen bond, which harmonic vibrations describe poorly."]}, "run_times": {"this_property": ["Our DFT code, r²SCAN DFPT Γ-point phonons, permittivity and Born charges with their ground state (28 atoms, 30 k-points): 11 min on 16 vCPUs (AMD EPYC)."]}}